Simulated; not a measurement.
{"formula": "TlCuSe2", "space_group": "I-42d", "property": "relaxed structure and ground state", "method": {"name": "r²SCAN+D3", "program": "dft", "in_general": "The crystal is relaxed with density functional theory in a plane-wave PAW code, using r²SCAN+D3, with spin. That is r²SCAN, a meta-GGA functional, with the D3(BJ) correction for dispersion forces. DFT starts from a learned potential's guess (PET-MAD or PET-OMat) where that lies near the starting structure, and from the starting structure too where the guess goes far. A few collinear magnetic orders are tried wherever a moment survives, and the relaxation keeps the starting symmetry unless such an order lowers it. All this is at 0 K, for perfectly ordered crystals, without zero-point energy, spin–orbit coupling or a Hubbard U. D3 adds an attraction between pairs of atoms, whose strength goes by their elements and their numbers of neighbours. It is used with Becke–Johnson damping and without its three-body term. D4 has one, but its pair terms differ too, since they depend on charges and have other fitted numbers. In the binding between layers, chains or molecules, that difference outweighed the triples in about half of 38 crystals that we compared. For some elements the pairs' strength can change abruptly with the number of neighbours, which put steps of up to 75 meV per atom in the energies of their measured crystals as we scaled the cells. Such steps turned up with Cr, Mn, Fe, Co, Ni, Ge, Mo, Tc, Ru, Pd, In, Sn, W, Re, Tl and Pb, though seldom with some of them."}, "notes": ["The dispersion term of r²SCAN+D3 can change abruptly with an atom's number of neighbours. As we scaled measured crystals' cells, this put steps of up to 6 meV per atom in the energies of some with Tl. We didn't check this crystal or its elements' references for such a step. One could make its cell and energy wrong."], "values": {"volume_Å3_per_atom": 25.25, "density_g_per_cm3": 7.0, "formation_energy_eV_per_atom": -0.276, "band_gap_eV": 0.0, "magnetic_order": "none"}, "structure": {"cell": {"a": 5.857, "c": 11.774}, "sites": [["Tl", "4a", 0, 0, 0], ["Cu", "4b", 0, 0, 0.5], ["Se", "8d", 0.2961, 0.25, 0.125]], "relaxed_in": "r²SCAN+D3", "starting_structure": "a measured one from the Crystallography Open Database", "before_relaxation": {"space_group": "I-42d", "cell": {"a": 5.844, "c": 11.623}, "sites": [["Tl", "4a", 0, 0, 0], ["Cu", "4b", 0, 0, 0.5], ["Se", "8d", 0.27, 0.25, 0.125]]}}, "measured": ["Measured at an unlisted temperature: a = 5.844 Å and c = 11.623 Å (Hahn et al., Zeitschrift für anorganische und allgemeine Chemie 271, 153, 1953; COD 1542209). The relaxed volume is 1.8% larger. In the measured cell, the relaxed fractional coordinates put every atom within 0.16 Å of its measured place."], "notes_on_the_results": {"notes": ["Relaxed TlCuSe₂: space group I-42d, 8 atoms in the primitive cell, 25.25 Å³ per atom, 7.00 g/cm³", "Neighbours: Tl has 4 Se at 2.71 Å [TlSe₄ tetrahedron, angles 107 to 114°]. Cu has 4 Se at 2.40 Å [CuSe₄ tetrahedron, angles 104 to 112°]. Se has 2 Cu at 2.40 Å (120° apart) and 2 Tl at 2.71 Å.", "DFT ends in this structure both from the starting structure and from a learned potential's guess.", "Formation energy: −0.276 eV per atom, from hcp Tl (space group P6_3/mmc), fcc Cu (space group Fm-3m) and trigonal Se (space group P3_121).", "Magnetism: no moments. No lower state came from starting with parallel spins.", "Band gap (r²SCAN+D3): none, or under 0.05 eV, as the valence and conduction bands touch or nearly do. The density of states at the Fermi level, averaged over about 0.1 eV, is 0.02 per eV per atom."]}, "run_times": {"this_calculation": ["r²SCAN+D3 single point, 6 runs (8 atoms): from 8 s (144 k-points, light settings) to 17 s (432 k-points) on 4 vCPUs (AMD EPYC), summing to 68 s.", "r²SCAN+D3 relaxation, 2 runs (8 atoms): 10 s (75 k-points, 4 steps) and 18 s (200 k-points, 5 steps) on 4 vCPUs (AMD EPYC).", "r²SCAN+D3 single point with band energies, 2 runs (8 atoms, 245 k-points): 10 s (bands at 3 k-points) and 27 s (bands at 105 k-points) on 4 vCPUs (AMD EPYC).", "r²SCAN+D3 single point with band energies (8 atoms, 245 k-points, bands at 336 k-points): 17 s on 16 vCPUs (AMD EPYC).", "s-dftd3, D3 dispersion energies at several volumes (8 atoms): 1 s on 4 vCPUs (AMD EPYC).", "Together these used 13 vCPU-minutes."]}}